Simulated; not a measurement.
{"formula": "SrLa3Al8", "space_group": "R3m", "property": "relaxed structure and formation energy", "method": {"name": "r²SCAN", "program": "dft", "known_error": "On alloys and other crystals with few anions or none in our tests, it missed measured formation enthalpies by 0.05 eV per atom and volumes by 1.5% on average. Its competing phases and elements may have used one too. Put on one zero, their energies agreed within 0.13 meV per atom in nine of ten, but about one magnetic run in fifty ended in another state."}, "notes": ["A learned potential took the relaxation's first steps, and DFT finished it. No distortion of lower symmetry was looked for, except any that an order of spins or orbitals brings, so the crystal may be unstable against one.", "The hull is built from a list of measured and predicted phases of these elements, in the same method. Most of those were relaxed by a learned potential and then loosely by DFT, which in a few left the potential's cell as it was.", "The states at the Fermi level are averaged over about 0.1 eV.", "A label such as La1 counts that element's sites, in the structure's order.", "The formation energy is relative to fcc Sr (ferromagnetic in r²SCAN, unlike the real metal; the moments lower that metal by about 8 meV per Sr atom), double hcp La and fcc Al.", "Our list of phases has no other structure of this formula, so none was compared."], "structure": {"cell": {"a": 5.766, "c": 28.236}, "sites": [["Sr", "3a", 0, 0, 0], ["La", "3a", 0, 0, 0.1243], ["La", "3a", 0, 0, 0.5], ["La", "3a", 0, 0, 0.6254], ["Al", "3a", 0, 0, 0.3125], ["Al", "3a", 0, 0, 0.8123], ["Al", "9b", 0.1663, 0.8337, 0.3966], ["Al", "9b", 0.1674, 0.8326, 0.8951]], "relaxed_in": "r²SCAN", "before_relaxation": {"source": "a calculated one from the Alexandria database", "space_group": "R3m", "cell": {"a": 5.766, "c": 28.333}, "sites": [["Sr", "3a", 0, 0, 0], ["La", "3a", 0, 0, 0.1244], ["La", "3a", 0, 0, 0.5002], ["La", "3a", 0, 0, 0.626], ["Al", "3a", 0, 0, 0.3127], ["Al", "3a", 0, 0, 0.8125], ["Al", "9b", 0.1661, 0.8339, 0.3971], ["Al", "9b", 0.1675, 0.8325, 0.8951]]}}, "values": {"formation_energy_eV_per_atom": -0.473, "energy_above_hull_meV_per_atom": 7, "cohesive_energy_eV_per_atom": 4.0, "band_gap_eV": 0.0, "states_at_fermi_level_per_eV_per_atom": 0.65, "unenhanced_sommerfeld_coefficient_mJ_per_K2_per_mol_of_atoms": 1.53, "density_g_per_cm3": 4.41, "volume_Å3_per_atom": 22.58, "magnetic_order": "none", "dimensions_of_bonding": 3, "is_polar": true, "nearest_neighbours_Å": {"Al–Al": 2.86, "La–Al": 3.36, "Sr–Al": 3.38}, "neighbours": {"Sr": "12 Al (3 at 3.38, 6 at 3.39 and 3 at 3.40 Å) and 4 La (1 at 3.51 and 3 at 3.53 Å)", "La1": "12 Al (6 at 3.36 and 6 at 3.38 Å), 1 Sr at 3.51 Å and 3 La at 3.54 Å", "La2": "12 Al (3 at 3.36, 6 at 3.37 and 3 at 3.38 Å) and 4 La at 3.54 Å", "La3": "12 Al (3 at 3.38, 3 at 3.39 and 6 at 3.40 Å), 3 Sr at 3.53 Å and 1 La at 3.54 Å", "Al1": "6 Al (3 at 2.89 and 3 at 2.90 Å), 3 La at 3.38 Å and 3 Sr at 3.38 Å [icosahedron]", "Al2": "6 Al (3 at 2.86 and 3 at 2.88 Å) and 6 La at 3.38 Å [icosahedron]", "Al3": "6 Al at 2.86 to 2.90 Å, 4 La (3 at 3.36 and 1 at 3.39 Å) and 2 Sr at 3.39 Å [icosahedron]", "Al4": "6 Al at 2.87 to 2.90 Å, 5 La (2 at 3.37, 1 at 3.38 and 2 at 3.40 Å) and 1 Sr at 3.40 Å [icosahedron]"}, "lowest_mixture_of_other_formulas": [{"formula": "LaAl2", "space_group": "Fd-3m", "share_of_atoms": 0.75, "formation_energy_eV_per_atom": -0.541, "structure_is_from": "the Materials Project"}, {"formula": "SrAl2", "space_group": "Imma", "share_of_atoms": 0.25, "formation_energy_eV_per_atom": -0.3, "structure_is_from": "the Materials Project"}], "energy_above_that_mixture_meV_per_atom": 7}, "notes_on_the_results": {"notes": ["The relaxed crystal is itself among the listed phases, one from Alexandria.", "No lower state came from starting with parallel or opposed spins."]}, "run_times": {"relaxation_and_ground_state": ["The learned potential PET-MAD, first guess at the structure, which DFT may not use (12 atoms): 25 s on 4 vCPUs (AMD EPYC).", "r²SCAN single point, 9 runs (12 atoms): from 10 s (108 k-points, light settings) to 26 s (392 k-points) on 4 vCPUs (AMD EPYC), summing to 2.9 min.", "r²SCAN single point, 2 runs (24 atoms, 98 k-points, spin-polarised, light settings): 14 to 17 s each on 16 vCPUs (AMD EPYC).", "r²SCAN relaxation (12 atoms, 196 k-points, 4 steps): 11 s on 16 vCPUs (AMD EPYC).", "r²SCAN single point with band energies (12 atoms, 196 k-points, bands at 98 k-points): 15 s on 16 vCPUs (AMD EPYC).", "Together these used 28 vCPU-minutes."]}}